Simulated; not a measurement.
{"formula": "MgV2O2F6", "space_group": "P1", "property": "relaxed structure and formation energy", "method": {"name": "r²SCAN+U (U = 1 eV on V)", "program": "dft", "known_error": "On oxides and halides with a U in our tests, it missed measured formation enthalpies by 0.03 eV per atom and volumes by 1% on average. Its competing phases and elements may have used any of our builds. Put on one zero, their energies agreed within 0.13 meV per atom in nine of ten, but about one magnetic run in fifty ended in another state."}, "notes": ["The hull is built from a list of measured and predicted phases of these elements, in the same method. Most of those were relaxed by a learned potential and then loosely by DFT, which in a few left the potential's cell as it was.", "The energies of the metals with a U, and of O₂, F₂ and Cl₂, each have a shift that is fitted to measured formation enthalpies.", "In our tests on fluorides of Cr and Co, the method favoured the metal's higher valence by about 0.2 eV per metal atom, which bears on the energy above the hull.", "A label such as V1 counts that element's sites, in the structure's order.", "The formation energy is relative to hcp Mg, V's fitted energy, O₂'s fitted energy and F₂'s fitted energy.", "In our tests on five chlorides and bromides, the gap in r²SCAN with a U was up to 1.5 eV too narrow. We have tested no fluoride, whose gap may be several eV too narrow.", "r²SCAN+U can choose the wrong magnetic order, or give one to a crystal that really has none.", "A U can give moments to a compound with one d electron that really has none, as it does the metal SrVO₃, and VO₂, whose ions really pair."], "caution": "Some of these results are doubtful; see the notes after them.", "structure": {"cell": {"a": 5.144, "b": 5.974, "c": 5.42, "alpha": 83, "beta": 102.75, "gamma": 96.18}, "sites": [["Mg", "1a", 0, 0, 0], ["V", "1a", 0.4757, 0.2135, 0.5663], ["V", "1a", 0.9593, 0.5205, 0.2476], ["O", "1a", 0.2358, 0.4653, 0.4477], ["O", "1a", 0.715, 0.3664, 0.4491], ["F", "1a", 0.0847, 0.691, 0.9728], ["F", "1a", 0.2774, 0.1528, 0.8234], ["F", "1a", 0.2806, 1.0461, 0.3174], ["F", "1a", 0.6817, 0.9726, 0.7245], ["F", "1a", 0.8507, 0.289, 0.03], ["F", "1a", 0.8203, 0.7934, 0.2534]], "relaxed_in": "r²SCAN+U (U = 1 eV on V)", "before_relaxation": {"source": "a calculated one from the Materials Project", "space_group": "P1", "cell": {"a": 5.584, "b": 6.019, "c": 6.243, "alpha": 68.97, "beta": 87.74, "gamma": 89.65}, "sites": [["Mg", "1a", 0, 0, 0], ["V", "1a", 0.4994, 0.1504, 0.5928], ["V", "1a", 0.9951, 0.4595, 0.2522], ["O", "1a", 0.22, 0.3006, 0.4022], ["O", "1a", 0.7003, 0.3657, 0.4373], ["F", "1a", 0.106, 0.6883, 0.9657], ["F", "1a", 0.2951, 0.1572, 0.8451], ["F", "1a", 0.4681, 0.8906, 0.5203], ["F", "1a", 0.7256, 0.9893, 0.8263], ["F", "1a", 0.8955, 0.2686, 0.0817], ["F", "1a", 0.9618, 0.7537, 0.3084]]}}, "values": {"formation_energy_eV_per_atom": -3.043, "energy_above_hull_meV_per_atom": 102, "band_gap_eV": 1.51, "gap_is_direct": true, "least_direct_gap_eV": 1.51, "density_g_per_cm3": 2.81, "volume_Å3_per_atom": 14.61, "magnetic_order": "ferromagnetic", "kind_of_order_is_decided_in_this_method": false, "net_moment_μB_per_formula_unit": 2.0, "dimensions_of_bonding": 3, "is_polar": true, "nearest_neighbours_Å": {"V–O": 1.62, "V–F": 1.83, "Mg–F": 1.96}, "neighbours": {"Mg": "6 F at 1.96 to 2.04 Å [MgF₆ octahedron, angles 74 to 103°]", "V1 and V2": "2 O (1 at 1.62 to 1.65 and 1 at 1.93 to 2.00 Å) and 3 F at 1.83 to 1.89 Å", "O1": "2 V at 1.62 and 2.00 Å (140° apart)", "O2": "2 V at 1.65 and 1.93 Å (168° apart)", "F1, F2, F3, F4, F5 and F6": "1 V at 1.83 to 1.89 Å and 1 Mg at 1.96 to 2.04 Å"}, "shortest_distances_of_other_pairs_Å": {"Mg–V": 3.02, "V–V": 3.41}, "lowest_mixture_of_other_formulas": [{"formula": "VOF2", "space_group": "Cc", "share_of_atoms": 0.727, "formation_energy_eV_per_atom": -2.88, "structure_is_from": "our own calculations"}, {"formula": "MgF2", "space_group": "P4_2/mnm", "share_of_atoms": 0.273, "formation_energy_eV_per_atom": -3.849, "structure_is_from": "the Materials Project"}], "energy_above_that_mixture_meV_per_atom": 102}, "notes_on_the_results": {"notes": ["DFT reaches this structure both by itself and after a learned potential has taken the relaxation's first steps. No distortion of lower symmetry was looked for, except any that an order of spins or orbitals brings, so the crystal may be unstable against one.", "The crystal's relaxation moved far from the starting structure.", "Through its 6 F, Mg shares an edge with 1 V, and corners with 4 V. Through its 2 O and 3 F, V1 shares corners with 3 Mg and 2 V (V–O–V 140 to 168°). Through its 2 O and 3 F, V2 shares an edge with 1 Mg, and corners with 1 Mg and 2 V (V–O–V 140 to 168°).", "Another structure of this formula, one from the Materials Project in space group P1 too but with its atoms arranged differently, lies 39 meV per atom below the crystal. That structure has a formation energy of −3.082 eV per atom and 13.7 Å³ per atom, and is listed with 11 atoms in its primitive cell. On its own mesh of k-points, that structure's gap is 1.2 eV in r²SCAN+U (a full calculation may find another magnetic order, and a gap that differs by about 1 eV).", "The magnetic order is undecided, since the lowest states are too close to rank with confidence.", "Occupations of the d shells' natural orbitals, out of 1 for each spin, with U = 1 eV on V: V1, majority 0.98, 0.34, 0.32, 0.27, 0.19 and minority 0.29, 0.22, 0.20, 0.18, 0.09; V2, majority 0.96, 0.36, 0.29, 0.26, 0.22 and minority 0.29, 0.22 × 2, 0.21, 0.09.", "The electrons with a U may settle in several states, and this is the lowest that a search found in this cell.", "The band gap is direct, at the zone-boundary point k = (0, 0.5, 0). Both edges of the gap belong to the majority spin. Here k is in the reciprocal axes of the conventional cell."]}, "run_times": {"relaxation_and_ground_state": ["The learned potential PET-OMat, first guess at the structure, which DFT may not use (11 atoms): 12 s on 4 vCPUs (AMD EPYC).", "r²SCAN+U single point, 13 runs (11 atoms): from 13 s (36 k-points, spin-polarised, light settings) to 48 s (48 k-points, spin-polarised, light settings) on 4 vCPUs, summing to 5.7 min.", "r²SCAN+U single point, 28 runs (spin-polarised): from 8 s (22 atoms, 24 k-points, light settings) to 4.0 min (44 atoms, 96 k-points) on 16 vCPUs, summing to 16 min.", "r²SCAN+U search for the lowest filling of the orbitals, 3 runs (11 atoms, spin-polarised, light settings): from 19 s (18 k-points) to 49 s (3×3×3 k-mesh) on 4 vCPUs (Intel Xeon), summing to 90 s.", "r²SCAN+U relaxation, 8 runs (spin-polarised): from 11 s (11 atoms, 60 k-points, 2 steps) to 2.1 min (44 atoms, 16 k-points, 5 steps) on 16 vCPUs, summing to 6.0 min.", "r²SCAN+U single point with band energies, 2 runs (11 atoms, 384 k-points, spin-polarised): 33 s (bands at 39 k-points) and 74 s (bands at 229 k-points) on 16 vCPUs (Intel Xeon).", "Together these used 6.9 vCPU-hours."]}}